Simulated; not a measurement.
{"fragment": "TiF2", "formula": "TiF2", "face": "TiN(100)", "about": "Part of a network of reactions for the thermal atomic layer deposition of TiN on itself. The slab was cut from the crystal at rev-vdW-DF2's lattice (a = 4.230 Å), and is 6.4 Å thick, with its lowest 50% of atoms held and N and Ti outermost. In rev-vdW-DF2 it had the lowest surface energy of 6 endings with the film's own formula, of 6 low-index faces that aren't polar, each in its smallest cell. In rev-vdW-DF2's tests of this slab with Cl, CO and an adatom, a finer k-mesh than the energies' moved an energy of adsorption by up to 0.03 eV (1.4%), a wider cell (where the site was the same) by 0.010 eV (0.5%), and more held layers by 0.12 eV (6.2%), where the percentages are of those energies' mean size. Its low work function can bring the program's warning of density in the vacuum, but 7.5 Å more vacuum moved the energies of NH₃, NH₂ and Br by under 0.001 eV (0.1% of their binding). Vibrations are taken on a rigid slab, so by the reduced mass the stretch of a bond to one of its N, other than H's, can be a quarter or more too low.", "method": "Plane-wave PAW DFT. rev-vdW-DF2 made the structures and vibrations, from starts that learned potentials proposed, and r²SCAN+rVV10, optB88-vdW and RPBE are single points on those structures. optB88-vdW is close kin to rev-vdW-DF2, so their agreement shows little, and RPBE has no dispersion, so it binds large fragments too weakly. A star marks what is adsorbed. Each fragment is alone in its cell on a clean face, where a film that grows is crowded and rough. Energies are electronic, with no zero-point energy unless they say so. The slab is Ti48N48, with its lowest 48 atoms held, in a cell of 1.07 nm² by 22.5 Å, with a dipole correction. Its k-mesh is 2×2 shifted for structures and 3×3 for energies, which are extrapolated from a Gaussian smearing of 0.2 eV. Each energy had a search for lower electronic states. rev-vdW-DF2's also tested for a magnet, and the other methods have spin only where it found one. Free molecules and solids were relaxed in rev-vdW-DF2 too, in cells and meshes of their own, and each method has one cutoff for them and the slab. Atoms count as bonded within 1.22 times the sum of their covalent radii plus 0.1 Å, and hollows of different stacking aren't told apart. Wavenumbers are with the slab held still, so by the reduced mass the stretch of a bond to one of its atoms is too low, by up to about half where that atom is much the lighter.", "search": "The learned potential PET-MAD relaxed 112 starts, which were made by docking it at random sites. It then tried 64 changes to the lowest. Another learned potential relaxed 144 more starts. DFT relaxed 2 of the proposed structures.", "known_errors": ["Against 9 binding energies of H, O and small molecules on Ru, Rh and Ir, derived from measurements, the mean absolute error was 0.33 eV (29% of the mean size) in rev-vdW-DF2, 0.49 (43%) in r²SCAN+rVV10, 0.33 (29%) in optB88-vdW and 0.29 (25%) in RPBE. In rev-vdW-DF2, all of them were too strong. RPBE's error is mostly that of NH₃ and two alkanes, which it binds too weakly or not at all. In rev-vdW-DF2, 7 differences between them of over 0.2 eV (0.61 on average) were 25% off, and 100% had the right sign. So rev-vdW-DF2 missed our pass mark (0.2 eV and 25%, with differences under 50% off and 85% right in sign). Trends between faces are barely tested. No measured case had a halogen, a precursor or a large ligand, or was on Mo or a compound.", "In all 26 whole reactions that were checked against tabulated enthalpies (of metal halides, carbonyls and RuO₄), all four methods put the way from the gaseous precursor to the film too far uphill, by a mean 1.6 to 1.9 eV a molecule (47% to 57% of the mean size). Their spread doesn't show this error, and how it's shared among the steps is unknown.", "A random 75 early fragments were searched again, about three times as hard and from another seed. In rev-vdW-DF2 that found a state over 0.1 eV lower (3% of a mean formation energy) in 6 of them, by at most 0.8 eV. The larger ones among them had had about 50 to 65 starts on PET-MAD, where later ones have 112."], "formation_energy_eV": {"reaction": "Ti(solid) + 2 HF(g) → TiF2* + H2(g)", "rev-vdW-DF2": -3.72, "r²SCAN+rVV10": -4.1, "optB88-vdW": -4.01, "RPBE": -2.96, "range": "1.14 eV, 31% of their mean size (0.38 eV without RPBE)", "signs": "agree"}, "in_rev-vdW-DF2": {"bonded": "Ti to 1 N and 4 Ti; F to 1 Ti (×2)", "bonds_to_the_slab_Å": {"Ti1–N(s)": [1.86], "Ti1–Ti(s)": [2.92, 2.92, 2.93, 2.93], "F2–Ti(s)": [2.23], "F3–Ti(s)": [2.23]}, "own_bonds_Å": {"Ti1–F2": 1.9, "Ti1–F3": 1.9}, "bader_charge_e": -0.21, "bader_charges_e": {"Ti1": 1.31, "F2": -0.76, "F3": -0.76}, "work_function_eV": {"clean": 3.17, "with_it": 3.48}, "d_band_centre_of_the_bonded_atoms_when_clean_eV": 0.79, "largest_move_of_a_slab_atom_Å": 0.13, "wavenumbers_cm-1": "99 134 146 169 205 214 349 499 584", "poses_and_their_eV_above_it_on_the_structures_mesh": [["Ti to 1 N and 4 Ti; F to 1 Ti (×2)", 0.0], ["Ti to 1 N and 4 Ti; F to 1 Ti (×2)", 0.62]], "structure_Å": "Ti1 0.00 0.00 1.83; F2 -0.37 1.84 2.14; F3 0.37 -1.84 2.14; Ti(s) -0.44 2.17 -0.07; Ti(s) 2.17 0.44 -0.09; Ti(s) -2.17 -0.44 -0.09; Ti(s) 0.43 -2.17 -0.07; N(s) 0.00 0.00 -0.02"}, "run_times": ["a search for a fragment's poses with the learned potential PET-MAD (99 atoms): 369 s on 16 vCPUs (AMD EPYC).", "relaxations with a learned potential, and not DFT (99 atoms): 19 s on one shared H100.", "rev-vdW-DF2 relaxation of a slab, 3 runs (96 to 99 atoms): 72 to 184 s each on 16 vCPUs (AMD EPYC, Intel Xeon).", "rev-vdW-DF2 single point on a slab, with a search for lower electronic states, 3 runs (96 to 99 atoms): 50 to 345 s each on 16 vCPUs (AMD EPYC, Intel Xeon).", "r²SCAN+rVV10 single point on a slab, with a search for lower electronic states, 2 runs (96 to 99 atoms): 131 to 574 s each on 16 vCPUs (AMD EPYC, Intel Xeon).", "optB88-vdW single point on a slab, with a search for lower electronic states, 2 runs (96 to 99 atoms): 40 to 105 s each on 16 vCPUs (AMD EPYC, Intel Xeon).", "RPBE single point on a slab, with a search for lower electronic states, 2 runs (96 to 99 atoms): 47 to 61 s each on 16 vCPUs (AMD EPYC, Intel Xeon).", "rev-vdW-DF2 force constants of an adsorbate by finite differences in the DFT code (99 atoms): 371 s on 16 vCPUs (Intel Xeon)."]}